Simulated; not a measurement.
{"formula": "BaAgGaF6", "space_group": "P312", "property": "large polarons", "method": {"name": "r²SCAN, by Fröhlich's model and Feynman's solution of it, from the band masses, the Born charges and the vibrations at Γ", "program": "dft", "known_error": "In our tests on six simple semiconductors and halides, the electrons' coupling lay within 20% of the value that follows from measurements in five (listed by Devreese, arXiv:cond-mat/0004497) and was half of it in CuCl (whose measured phonon we took from memory), and holes, edges of d or f bands and compounds of Pb, Bi or Po weren't tested."}, "notes": ["Masses are in electron masses, at the polar phonons' energy from each band edge, and α is the Fröhlich coupling. The model leaves out short-range forces, which can trap a carrier whatever its α.", "The remaining notes are on the crystal's structure and ground state.", "r²SCAN puts Cu's and Ag's filled d levels too high, so such a compound's gap is typically 1 to 2 eV too narrow, and can close."], "caution": "Some of these results are doubtful; see the notes after them.", "values": {"electron_frohlich_coupling": null, "electron_polaron_binding_meV": null, "electron_polaron_mass_m_e": null, "hole_frohlich_coupling": null, "hole_polaron_binding_meV": null, "hole_polaron_mass_m_e": null, "mean_longitudinal_polar_phonon_meV": null}, "structure": {"cell": {"a": 5.794, "c": 5.236}, "sites": [["Ag", "1a", 0, 0, 0], ["Ba", "1d", "1/3", "2/3", 0.5], ["Ga", "1e", "2/3", "1/3", 0], ["F", "6l", 0.4003, 0.0627, 0.7918]], "relaxed_in": "r²SCAN", "starting_structure": "a calculated one from the Alexandria database"}, "ground_state": {"method": "r²SCAN", "program": "dft", "energy_above_hull_meV_per_atom": 51, "magnetic_order": "none"}, "notes_on_the_results": {"notes": ["A vibration at Γ is imaginary, at 45i cm⁻¹, so the crystal would distort. That vibration's kinetic energy is 58% F, 25% Ag and 11% Ga.", "ε∞ is 2.23. What follows is for the undistorted crystal, and leaves out any vibration that stays imaginary with the long wave's own field. By the others, 1/ε∞ − 1/ε₀, as a mean over directions, is 0.304. The longitudinal polar modes that screen most lie between 11 and 65 meV. One mean stands for them only roughly. Of all this, only ε∞ counts as a value.", "Electrons, at Γ: the conductivity mass is 0.58, and α uses ⟨√m⟩² = 0.58. Summed over the polar modes, α is 4.78, and with a mean phonon of 35 meV the length √(ħ/2mω) is 13.6 Å. The polaron is bound by 181 meV, and its mass is 2.0. None of these numbers for the electrons counts as a value, since the crystal would distort.", "Holes, at A: the conductivity mass is 19, and α uses ⟨√m⟩² = 18, over 2 bands. Summed over the polar modes, α is 26.63, and with a mean phonon of 35 meV the length √(ħ/2mω) is 2.5 Å. The polaron is bound by 2750 meV, and its mass is 280000. With the band's anisotropy, the coupling is taken to add to the polaron's mass as α = 29.87 would in a round band. The bands' mixing, which is left out, would make the polaron heavier. By direction and band, the masses run from about 5.3 to 43 or more, so one mass stands for them only roughly. The polaron's binding and mass are unsure, since so strongly coupled a carrier may well trap itself and hop, which a large polaron's model doesn't describe. None of these numbers for the holes counts as a value, since the crystal would distort."]}, "run_times": {"this_property": ["r²SCAN DFPT Γ-point phonons, permittivity and Born charges with their ground state (9 atoms, 80 k-points, further k-points of its own for the field's response): 24 s on 16 vCPUs (AMD EPYC).", "r²SCAN single point with band energies, 2 runs (9 atoms, 80 k-points, bands at 56 k-points): 14 s each on 4 vCPUs (AMD EPYC).", "Together these used 8.3 vCPU-minutes."]}}